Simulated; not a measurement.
{"formula": "NaOs2Br8", "space_group": "P-1", "property": "effective masses", "method": {"name": "r²SCAN+rVV10 without spin–orbit coupling or phonons, as the bare bands' conductivity masses, averaged over each edge's carriers at 300 K", "program": "The DFT code and BoltzTraP2 26.3.1"}, "notes": ["A carrier's mass is the harmonic mean over directions.", "The distance to the next band is the least at one k-point, among the states within 0.1 eV of the edge.", "Spin–orbit coupling on its heavy atoms can change the masses markedly.", "The moments are held in their order, which a real crystal may have lost at 300 K. Another order, even of nearly the same energy, can halve or double a heavy mass.", "The remaining notes are on the crystal's structure and ground state.", "r²SCAN+rVV10 can choose the wrong magnetic order, or give one to a crystal that really has none."], "caution": "Some of these results are doubtful; see the notes after them.", "values": {"electron_mass_mₑ": 9.1, "electron_masses_by_direction_mₑ": {"at 5° from [101]": 5.6, "at 9° from the normal to the ac plane": 13, "at 13° from [10−1]": 14}, "electron_density_of_states_mass_mₑ": 9.2, "effective_density_of_conduction_states_at_300_K_per_cm3": 7e+20, "distance_to_the_next_conduction_band_of_its_spin_eV": 0.75, "hole_mass_mₑ": 2.6, "hole_masses_by_direction_mₑ": {"at 14° from the normal to the bc plane": 2.2, "at 12° from the normal to the ab plane": 2.4, "at 15° from b": 4.0}, "hole_density_of_states_mass_mₑ": 2.3, "effective_density_of_valence_states_at_300_K_per_cm3": 8.7e+19, "distance_to_the_next_valence_band_of_its_spin_eV": 0.12}, "structure": {"cell": {"a": 7.236, "b": 6.801, "c": 6.784, "alpha": 88.2, "beta": 106.71, "gamma": 106.06}, "sites": [["Na", "1a", 0, 0, 0], ["Os", "2i", 0.4488, 0.8317, 0.9569], ["Br", "2i", 0.138, 0.7888, 0.6767], ["Br", "2i", 0.237, 0.6884, 0.1756], ["Br", "2i", 0.2909, 0.296, 0.8034], ["Br", "2i", 0.3904, 0.1951, 0.3063]], "relaxed_in": "r²SCAN+rVV10", "starting_structure": "a calculated one from the Alexandria database"}, "ground_state": {"method": "r²SCAN+rVV10", "program": "dft", "energy_above_hull_meV_per_atom": 23, "magnetic_order": "antiferromagnetic"}, "notes_on_the_results": {"notes": ["The gap of these bands, 0.28 eV, is well under HSE06's, 0.89, so their edges may be other states than the real ones, or have other shapes.", "The magnetic cell is twice as large as the crystal's primitive cell. That folds the bands, so the next band can be the same one, brought from another wavevector.", "The remaining notes are on the crystal's structure and ground state.", "The crystal's relaxation moved far from the starting structure.", "In r²SCAN+rVV10, a gap as narrow as this crystal's is often half the real one, or less."], "on_the_method": {"known_error": "We have no test on magnets or on bands as narrow as its electrons', whose masses depend strongly on the functional, and whose real carriers often hop as small polarons."}}, "run_times": {"this_property": ["r²SCAN+rVV10 single point with band energies, 5 runs (22 atoms, 160 k-points, spin-polarised): from 33 s (bands at 46 k-points) to 3.1 min (bands at 320 k-points) on 16 vCPUs, summing to 7.1 min.", "BoltzTraP2, band interpolation and Boltzmann transport (22 atoms, 8 bands, 303 irreducible k-points): 6 s on 4 vCPUs (Intel Xeon).", "Together these used 1.9 vCPU-hours."]}}